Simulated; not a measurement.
{"formula": "CuBr2", "space_group": "C2/m", "property": "refractive index and optical absorption", "method": {"name": "r²SCAN+rVV10 by independent particles, moved to HSE06's gap, without excitons, local fields, phonons or spin–orbit coupling", "program": "dft", "known_error": "We have no test on magnets, and in our tests on 54 other crystals with direct gaps over 1.2 eV, it missed the refractive index measured below the gap by 3% on average."}, "notes": ["The onsets share the error of HSE06's gap. In our tests on 44 magnetic insulators of 3d metals, HSE06 missed the measured gap, mostly an edge of absorption, by 0.7 eV on average, and was usually too wide.", "The remaining notes are on the crystal's structure and ground state.", "A crystal with this formula and space group has been made, but this one began from another, predicted structure, and needn't have the same arrangement of atoms.", "r²SCAN binds monovalent Cu in halides too weakly against divalent Cu and the metal, by 0.3 to 0.5 eV for each Cu atom in our tests against measurement. So it makes the real CuCl, CuBr and CuI unstable, and halides with less Cu too stable.", "Without a U, the gap in r²SCAN+rVV10 of a compound with moments on an open d shell can be several times too narrow.", "r²SCAN+rVV10 can choose the wrong magnetic order, or give one to a crystal that really has none."], "caution": "Some of these results are doubtful; see the notes after them.", "structure": {"cell": {"a": 13.17, "b": 3.489, "c": 9.089, "beta": 132.52}, "sites": [["Cu", "4i", 0.2048, 0, 0.274], ["Br", "4i", 0.1881, 0, 0.7613], ["Br", "4i", 0.4221, 0, 0.7229]], "relaxed_in": "r²SCAN+rVV10", "starting_structure": "a calculated one from the Alexandria database"}, "values": {"refractive_index_at_long_wavelengths": 2.32, "electronic_permittivity": 5.37, "refractive_index_at_589_nm": 3.02, "refractive_index_at_589_nm_by_polarisation": {"perpendicular to the ab plane": 1.91, "along b": 3.27, "along a": 3.61}, "birefringence_at_long_wavelengths": 0.728, "birefringence_at_589_nm": 1.708, "abbe_number": null, "onset_of_direct_absorption_at_1_per_μm_eV": 2.28, "onset_above_band_gap_eV": 0.7, "onset_of_direct_absorption_at_10_per_μm_eV": 2.31, "direct_absorption_at_589_nm_per_μm": 0, "efficiency_of_an_ideal_solar_cell_0.5_μm_thick_by_direct_absorption_percent": 10.9}, "ground_state": {"method": "r²SCAN+rVV10", "program": "dft", "energy_above_hull_meV_per_atom": 26, "magnetic_order": "antiferromagnetic"}, "notes_on_the_results": {"notes": ["Every transition is moved up by 1.26 eV, which makes the least direct gap 2.20 eV, as in HSE06. The band gap in HSE06 is 1.57 eV, and without phonons nothing is absorbed between the two.", "The transition across r²SCAN+rVV10's least direct gap is forbidden or nearly so: its Kane energy 2|p|²/m is under 0.01 eV. The first transition at that point whose mean Kane energy is 1 eV or more lies 1.61 eV higher.", "The polarisations' onsets lie close together: their spread, from where one reaches 1 per μm to where all do, is 0.02 eV.", "Up to 9 eV, the mean ε₂, smoothed by 0.1 eV, has peaks of 12 at 2.4 eV, 6.0 at 3.6 eV, 0.81 at 4.9 eV and 2.7 at 5.6 eV.", "The mean index doesn't rise from 656 nm to 486, where it is 2.72 and 1.04, so it has no Abbe number.", "Sunlight (AM1.5G) offers 26.4 mA/cm² above the band gap of 1.57 eV, of which a film 500 nm thick on a mirror, with no reflection at its front, absorbs 9.4 by direct transitions. With only the radiative loss of a perfect absorber with that gap, a film's efficiency would be 10.9%. With so indirect a gap a real film also absorbs with a phonon's help, as silicon does, and could be far more efficient. That is as uncertain as the absorption near the edge.", "The shift exceeds the gap that it corrects, so the strength of the absorption near the edge is uncertain. Where that absorption is strong, the index is uncertain too, even at long wavelengths. In a magnet one shift for all transitions is crude, and those within an ion's own shell, which colour many such crystals, are missing. Local fields would lower the index and the absorption most for light polarised perpendicular to its chains.", "The remaining notes are on the crystal's structure and ground state.", "The crystal lies 26 meV per atom above another structure of this formula, a measured one (COD 8101226) in space group C2/m too but with its atoms arranged differently."]}, "run_times": {"this_property": ["HSE06 single point with band energies (12 atoms, 24 k-points, bands at 9 k-points, spin-polarised): 50 s on 16 vCPUs (Intel Xeon).", "r²SCAN+rVV10 single point with independent-particle optics (12 atoms, 324 k-points, 122 bands, k·p interpolation between the k-points, spin-polarised): 2.8 min on 16 vCPUs (Intel Xeon).", "r²SCAN+rVV10 single point with independent-particle optics (12 atoms, 324 k-points, 1 k-point for the optics, 19 empty bands, spin-polarised): 2.4 min on 16 vCPUs (Intel Xeon).", "Together these used 97 vCPU-minutes."]}}